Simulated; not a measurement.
{"formula": "LaMnO3", "space_group": "C2/c", "property": "relaxed structure and formation energy", "method": {"name": "r²SCAN+U (U = 1.7 eV on Mn)", "program": "dft", "known_error": "On oxides and halides with a U in our tests, it missed measured formation enthalpies by 0.03 eV per atom and volumes by 1% on average. Its competing phases and elements may have used any of our builds. Put on one zero, their energies agreed within 0.13 meV per atom in nine of ten, but about one magnetic run in fifty ended in another state."}, "notes": ["The hull is built from a list of measured and predicted phases of these elements, in the same method. Most of those were relaxed by a learned potential and then loosely by DFT, which in a few left the potential's cell as it was.", "The energies of the metals with a U, and of O₂, F₂ and Cl₂, each have a shift that is fitted to measured formation enthalpies.", "The states at the Fermi level are averaged over about 0.1 eV.", "A label such as O1 counts that element's sites, in the structure's order.", "The formation energy is relative to double hcp La, Mn's fitted energy and O₂'s fitted energy.", "r²SCAN+U can choose the wrong magnetic order, or give one to a crystal that really has none."], "caution": "Some of these results are doubtful; see the notes after them.", "structure": {"cell": {"a": 9.54, "b": 5.587, "c": 5.522, "beta": 124.75}, "sites": [["La", "4e", 0, 0.2429, 0.25], ["Mn", "4c", 0.25, 0.25, 0], ["O", "4e", 0, 0.672, 0.25], ["O", "8f", 0.2072, 0.0016, 0.697]], "relaxed_in": "r²SCAN+U (U = 1.7 eV on Mn)", "before_relaxation": {"source": "a calculated one from the Open Quantum Materials Database", "space_group": "R-3c", "cell": {"a": 5.574, "c": 13.41}, "sites": [["La", "6a", 0, 0, 0.25], ["Mn", "6b", 0, 0, 0], ["O", "18e", 0.4318, 0, 0.25]]}}, "values": {"formation_energy_eV_per_atom": -3.008, "energy_above_hull_meV_per_atom": 0, "band_gap_eV": 0.0, "states_at_fermi_level_per_eV_per_atom": 0.05, "unenhanced_sommerfeld_coefficient_mJ_per_K2_per_mol_of_atoms": 0.12, "density_g_per_cm3": 6.64, "volume_Å3_per_atom": 12.09, "magnetic_order": "ferromagnetic", "kind_of_order_is_decided_in_this_method": true, "net_moment_μB_per_formula_unit": 4.0, "dimensions_of_bonding": 3, "is_polar": false, "nearest_neighbours_Å": {"Mn–O": 1.96, "La–O": 2.4}, "neighbours": {"La": "11 O at 2.40 to 3.08 Å [1 more O at 3.19 Å]", "Mn": "6 O (2 at 1.96, 2 at 2.01 and 2 at 2.03 Å) [MnO₆ octahedron]", "O1": "2 Mn at 2.01 Å (155° apart) and 3 La (1 at 2.40 and 2 at 2.80 Å)", "O2": "2 Mn at 1.96 and 2.03 Å (160° apart) and 4 La (2 at 2.50 to 2.55 and 2 at 3.00 to 3.08 Å)"}, "shortest_distances_of_other_pairs_Å": {"La–Mn": 3.37, "La–La": 3.87, "Mn–Mn": 3.92}, "lowest_mixture_of_other_formulas": null, "energy_above_that_mixture_meV_per_atom": null}, "measured": ["Measured on LaMnO3 (Pnma): band gap 1.1 eV (approximate, p-type).", "Measured on LaMnO3 (Pnma): band gap 1.1 eV (approximate value).", "Measured on LaMnO3 (perovskite, Pnma): band gap 1.1 eV (optical measurements).", "Measured on LaMnO3 (Pnma): density 6600 kg/m³, or 6.6 g/cm³ (298 K, from lattice constants).", "Measured on LaMnO3 (phase not stated): density 6600 kg/m³ (298 K, theoretical density from lattice constants).", "Measured on LaMnO3 (Pnma): density 6600 kg/m³ (298 K, from lattice constants).", "Measured on LaMnO3 (Pnma): formation enthalpy -1425 kJ/mol, or -2.954 eV/atom (298.15 K, experimental standard enthalpy).", "Measured on LaMnO3 (Pnma): formation enthalpy -1425 kJ/mol (298.15 K, experimental standard enthalpy).", "Measured on LaMnO3 (Pnma): volume 12.24 Å³/atom (298 K, diffraction).", "Measured on LaMnO3 (Pnma): volume 12.12 Å³/atom (diffraction)."], "notes_on_the_results": {"notes": ["A learned potential took the relaxation's first steps, and DFT finished it.", "Through its 11 O, La shares faces with 4 La and 6 Mn, edges with 2 La and 2 Mn, and corners with 10 La. Through its 6 O, Mn shares faces with 6 La, edges with 2 La, and corners with 6 Mn (Mn–O–Mn 155 to 160°).", "Another structure of this formula, a measured one (COD 1006141) in space group Pnma, lies 2 meV per atom below the crystal, which counts as a tie, and has nearly the same volume.", "Occupations of the d shells' natural orbitals, out of 1 for each spin, with U = 1.7 eV on Mn: Mn, majority 0.99 × 3, 0.83, 0.68 and minority 0.20, 0.17, 0.07 × 3.", "The electrons with a U may settle in several states, and this is the lowest that a search found in this cell.", "It has no gap, as the valence and conduction bands overlap, by at least 0.51 eV.", "The crystal comes out as a metal with its U, which suits insulators: a U favours moments, and an order of charges or orbitals that would open a gap can be missed.", "r²SCAN+U can leave a compound of trivalent Mn without a gap, and in another magnetic order, where the real one is an insulating antiferromagnet.", "The search for its ground state included starts in which octahedra of Mn had been given a Jahn–Teller distortion, and the lowest state came from those. Other distortions weren't searched for, so the crystal may be unstable against one.", "Its competing phases had fewer starts in their searches, so one with Mn may have a lower state too, which would raise the energy above the hull."]}, "run_times": {"relaxation_and_ground_state": ["The learned potential PET-OMat, first guess at the structure, which DFT may not use (10 atoms): 8 s on 4 vCPUs (Intel Xeon).", "r²SCAN+U single point, 18 runs (spin-polarised): from 7 s (10 atoms, 4×4×4 k-mesh) to 22 s (20 atoms, 36 k-points) on 4 vCPUs, summing to 3.9 min.", "r²SCAN+U single point, 6 runs (spin-polarised): from 10 s (20 atoms, 108 k-points, light settings) to 44 s (40 atoms, 128 k-points, light settings) on 16 vCPUs, summing to 1.7 min.", "r²SCAN+U search for the lowest filling of the orbitals, 4 runs (spin-polarised, light settings): from 7 s (10 atoms, 3×3×3 k-mesh) to 60 s (20 atoms, 12 k-points) on 4 vCPUs, summing to 1.9 min.", "r²SCAN+U search for the lowest filling of the orbitals (10 atoms, 3×3×3 k-mesh, spin-polarised, light settings): 5 s on 16 vCPUs (Intel Xeon).", "r²SCAN+U relaxation, 7 runs (spin-polarised): from 15 s (10 atoms, 7×7×7 k-mesh, 6 steps) to 2.7 min (40 atoms, 196 k-points, 7 steps) on 16 vCPUs, summing to 9.5 min.", "r²SCAN+U single point, 9 runs (spin-polarised): from 4 s (10 atoms, 48 k-points, light settings) to 46 s (20 atoms, 160 k-points) on 16 vCPUs (Intel Xeon), summing to 2.5 min.", "r²SCAN+U single point (10 atoms, 4×4×4 k-mesh, spin-polarised): 14 s on 4 vCPUs (Intel Xeon).", "r²SCAN+U relaxation, 10 runs (spin-polarised): from 15 s (20 atoms, 36 k-points, 8 steps) to 5.0 min (40 atoms, 100 k-points, 12 steps) on 16 vCPUs, summing to 14 min.", "r²SCAN+U single point with band energies, 4 runs (10 atoms, 9×9×9 k-mesh, spin-polarised): from 17 s (bands at 5 k-points) to 31 s (bands at 476 k-points) on 16 vCPUs (Intel Xeon), summing to 94 s.", "Together these used 8.2 vCPU-hours."]}}